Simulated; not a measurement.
{"formula": "RbCaZnI5", "space_group": "C2/c", "property": "relaxed structure and formation energy", "method": {"name": "r²SCAN+rVV10", "program": "our DFT code"}, "notes": ["A learned potential took the relaxation's first steps, and DFT finished it. No distortion of lower symmetry was looked for, except any that an order of spins or orbitals brings, so the crystal may be unstable against one.", "The values with spin–orbit coupling rest on a further run, with no atom moved. All the others leave it out. In our tests on six compounds, our DFT code and VASP differed by 0.01 eV per atom on average in the coupling's effect on the formation energy.", "The hull is built from a list of measured and predicted phases of these elements, in the same method. Most of those were relaxed by a learned potential and then loosely by DFT, which in a few left the potential's cell as it was.", "A label such as I1 counts that element's sites, in the structure's order.", "The formation energy is relative to bcc Rb, fcc Ca, hcp Zn and solid I₂.", "Our list of phases has no other structure of this formula, so none was compared.", "The gap of a halide in r²SCAN+rVV10 is typically 25 to 35% too narrow, by our tests.", "With spin–orbit coupling a gap in r²SCAN+rVV10 is usually too narrow, so it needn't be nearer the real one than the gap without."], "structure": {"cell": {"a": 10.136, "b": 13.344, "c": 10.894, "beta": 113.45}, "sites": [["Rb", "4e", 0, 0.3574, 0.25], ["Ca", "4a", 0, 0, 0], ["Zn", "4e", 0, 0.6842, 0.25], ["I", "4e", 0, 0.0914, 0.25], ["I", "8f", 0.1259, 0.2112, 0.6252], ["I", "8f", 0.1816, 0.4249, 0.9468]], "relaxed_in": "r²SCAN+rVV10", "before_relaxation": {"source": "a calculated one from the Alexandria database", "space_group": "C2/c", "cell": {"a": 10.462, "b": 13.628, "c": 11.279, "beta": 114.71}, "sites": [["Rb", "4e", 0, 0.3496, 0.25], ["Ca", "4a", 0, 0, 0], ["Zn", "4e", 0, 0.6846, 0.25], ["I", "4e", 0, 0.0843, 0.25], ["I", "8f", 0.1174, 0.2115, 0.6232], ["I", "8f", 0.1828, 0.4295, 0.9363]]}}, "values": {"formation_energy_eV_per_atom": -1.35, "energy_above_hull_meV_per_atom": 40, "cohesive_energy_eV_per_atom": 2.85, "band_gap_eV": 3.47, "gap_is_direct": true, "least_direct_gap_eV": 3.47, "density_g_per_cm3": 4.06, "volume_Å3_per_atom": 42.25, "magnetic_order": "none", "formation_energy_with_spin_orbit_eV_per_atom": -1.334, "band_gap_with_spin_orbit_eV": 3.21, "least_direct_gap_with_spin_orbit_eV": 3.21, "dimensions_of_bonding": 3, "is_polar": false, "nearest_neighbours_Å": {"Zn–I": 2.61, "Ca–I": 2.98, "Rb–I": 3.55}, "neighbours": {"Rb": "9 I (5 at 3.55 to 3.64 and 4 at 4.24 to 4.47 Å) and 1 Zn at 4.36 Å", "Ca": "6 I (2 at 2.98, 2 at 3.17 and 2 at 3.20 Å) [CaI₆ octahedron, angles 83 to 97°]", "Zn": "4 I (2 at 2.61 and 2 at 2.64 Å) [ZnI₄ tetrahedron, angles 102 to 115°]", "I1": "2 Ca at 2.98 Å (132° apart) and 1 Rb at 3.55 Å", "I2": "1 Zn at 2.61 Å, 1 Ca at 3.17 Å and 2 Rb at 3.60 and 4.24 Å", "I3": "1 Zn at 2.64 Å, 1 Ca at 3.20 Å and 2 Rb at 3.64 and 4.47 Å"}, "lowest_mixture_of_other_formulas": [{"formula": "RbCaI3", "space_group": "Pnma", "share_of_atoms": 0.625, "formation_energy_eV_per_atom": -1.82, "structure_is_from": "the Materials Project"}, {"formula": "ZnI2", "space_group": "I4_1/acd", "share_of_atoms": 0.375, "formation_energy_eV_per_atom": -0.673, "structure_is_from": "the Materials Project"}], "energy_above_that_mixture_meV_per_atom": 40}, "notes_on_the_results": {"notes": ["Through its 6 I, Ca shares corners with 2 Ca (Ca–I–Ca 132°) and 4 Zn. Through its 4 I, Zn shares corners with 4 Ca. That count leaves out Rb.", "No moments survive from a start with parallel spins.", "The band gap is direct, at Γ."], "on_the_method": {"known_error": "On compounds with a large volume per atom in our tests, it missed measured formation enthalpies by 0.06 eV per atom and volumes by 1.7% on average. Its competing phases and elements may have used any of our builds. Put on one zero, their energies agreed within 0.13 meV per atom in nine of ten, but about one magnetic run in fifty ended in another state."}}, "run_times": {"relaxation_and_ground_state": ["The learned potential PET-MAD, first guess at the structure, which DFT may not use (16 atoms): 11 s on 4 vCPUs (AMD EPYC).", "Our DFT code, r²SCAN+rVV10 single point (16 atoms, 16 k-points, spin-polarised): 14 s on 16 vCPUs (Intel Xeon).", "Our DFT code, r²SCAN+rVV10 single point (16 atoms, 12 k-points): 19 s on 4 vCPUs (Intel Xeon).", "Our DFT code, r²SCAN+rVV10 relaxation, 2 runs (16 atoms): 14 s (16 k-points, 6 steps) and 51 s (63 k-points, 2 steps) on 16 vCPUs (Intel Xeon).", "Our DFT code, r²SCAN+rVV10 single point with band energies (16 atoms, 16 k-points, bands at 56 k-points): 30 s on 16 vCPUs (Intel Xeon).", "Our DFT code, r²SCAN+rVV10 single point with band energies (16 atoms, 16 k-points, bands at 5 k-points): 24 s on 4 vCPUs (Intel Xeon).", "Our DFT code, r²SCAN+rVV10+SOC single point with band energies, 2 runs (16 atoms, 12 k-points): 32 s (bands at 12 k-points) and 91 s (with a search for the band edges over many further k-points) on 16 vCPUs (Intel Xeon).", "Together these used 65 vCPU-minutes."]}}